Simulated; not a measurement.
{"formula": "Ca3MnBr8", "space_group": "R-3m", "property": "refractive index and optical absorption", "method": {"name": "r²SCAN+U+rVV10 by independent particles, moved to HSE06's gap, without excitons, local fields, phonons or spin–orbit coupling", "program": "dft", "known_error": "We have no test on magnets, and in our tests on 54 other crystals with direct gaps over 1.2 eV, it missed the refractive index measured below the gap by 3% on average."}, "notes": ["In a magnet one shift for all transitions is crude, and those within an ion's own shell, which colour many such crystals, are missing. Local fields would lower the index and the absorption most for light polarised perpendicular to its layers. In our tests on four layered semiconductors, that index less the one within the layers was 0.2 to 0.6 too high, so a large birefringence may be half the real one, and a small one many times too small or of the wrong sign.", "The onsets share the error of HSE06's gap. We have no test on such salts of divalent manganese, and in our tests on ten ionic halides without moments, to which it gave 4 to 6 eV, HSE06 was 1.1 to 2.6 eV narrower than the measured band gap.", "The remaining notes are on the crystal's structure and ground state.", "In our tests on five chlorides and bromides, the gap in r²SCAN with a U was up to 1.5 eV too narrow.", "r²SCAN+U+rVV10 can choose the wrong magnetic order, or give one to a crystal that really has none."], "caution": "Some of these results are doubtful; see the notes after them.", "structure": {"cell": {"a": 8.267, "c": 18.8}, "sites": [["Ca", "9d", 0.5, 0, 0.5], ["Mn", "3b", 0, 0, 0.5], ["Br", "6c", 0, 0, 0.2505], ["Br", "18h", 0.1577, 0.8423, 0.5818]], "relaxed_in": "r²SCAN+U+rVV10 (U = 1.7 eV on Mn)", "starting_structure": "a calculated one from the Alexandria database"}, "values": {"refractive_index_at_long_wavelengths": 1.81, "electronic_permittivity": 3.27, "refractive_index_at_589_nm": 1.84, "refractive_index_at_589_nm_by_polarisation": {"across c": 1.85, "along c": 1.82}, "birefringence_at_long_wavelengths": 0.032, "birefringence_at_589_nm": 0.035, "abbe_number": 34, "onset_of_direct_absorption_at_1_per_μm_eV": 5.24, "onset_above_band_gap_eV": 0.48, "onset_of_direct_absorption_at_10_per_μm_eV": 5.96, "direct_absorption_at_589_nm_per_μm": 0, "efficiency_of_an_ideal_solar_cell_0.5_μm_thick_by_direct_absorption_percent": 0.0}, "ground_state": {"method": "r²SCAN+U+rVV10", "program": "dft", "energy_above_hull_meV_per_atom": 11, "magnetic_order": "antiferromagnetic"}, "notes_on_the_results": {"notes": ["Every transition is moved up by 0.72 eV, which makes the least direct gap 4.76 eV, as in HSE06. That is also its band gap.", "The transition across r²SCAN+U+rVV10's least direct gap is forbidden or nearly so: its Kane energy 2|p|²/m is under 0.01 eV. The first transition at that point whose mean Kane energy is 1 eV or more lies 0.73 eV higher.", "Direct absorption that is under 1 per μm, but can still matter in a thick piece, begins at the least direct gap of 4.76 eV.", "Some polarisation reaches 1 per μm at 5.20 eV, and at 5.48 eV all of them do, a spread of 0.28 eV. By axis, it is first reached at 5.25 eV across c and 5.20 eV along c. In between, the strongest absorption falls back to 1.3 per μm, at 5.46 eV.", "Up to 12 eV, the mean ε₂, smoothed by 0.1 eV, has a peak of 6.1 at 8.6 eV.", "The order of its spins splits polarisations that the given structure makes alike, so the spread of the onsets is unsure, and the birefringence may owe something to that order.", "The remaining notes are on the crystal's structure and ground state.", "The crystal's relaxation began in space group C2/m with 12 atoms in the primitive cell, and ended within 0.03 Å of the higher symmetry of space group R-3m.", "The spins lie 7.9 Å or more apart and hardly couple, so they would be paramagnetic at all but the lowest temperatures."]}, "run_times": {"this_property": ["HSE06 single point with band energies (24 atoms, 8 k-points, bands at 5 k-points, spin-polarised): 2.3 min on 32 vCPUs (Intel Xeon).", "r²SCAN+U+rVV10 single point with independent-particle optics (24 atoms, 60 k-points, 270 bands, k·p interpolation between the k-points, spin-polarised): 3.7 min on 16 vCPUs (Intel Xeon).", "r²SCAN+U+rVV10 single point with independent-particle optics (24 atoms, 60 k-points, 1 k-point for the optics, 102 empty bands, spin-polarised): 49 s on 16 vCPUs (AMD EPYC).", "Together these used 2.4 vCPU-hours."]}}